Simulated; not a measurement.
{"formula": "Ba8Bi3SbBr4", "space_group": "R-3m", "property": "relaxed structure and formation energy", "method": {"name": "r²SCAN+rVV10", "program": "dft"}, "notes": ["A learned potential took the relaxation's first steps, and DFT finished it. No distortion of lower symmetry was looked for, except any that an order of spins or orbitals brings, so the crystal may be unstable against one.", "The values with spin–orbit coupling rest on a further run, with no atom moved. All the others leave it out.", "The hull is built from a list of measured and predicted phases of these elements, in the same method. Most of those were relaxed by a learned potential and then loosely by DFT, which in a few left the potential's cell as it was.", "Without spin–orbit coupling, which lowers free atoms of Tl, Pb, Bi and Po, the cohesive energy is too high.", "A label such as Ba1 counts that element's sites, in the structure's order.", "Our list of phases has no other structure of this formula, so none was compared.", "Its two gaps alone don't show whether spin–orbit coupling has inverted the bands.", "Without spin–orbit coupling, the gap in r²SCAN+rVV10 of a compound of Pb, Bi or Po can be far wider than the real one, as it is in PbTe and Bi₂Te₃.", "With spin–orbit coupling a gap in r²SCAN+rVV10 is usually too narrow, unless the bands are inverted, so it needn't be nearer the real one than the gap without."], "caution": "Some of these results are doubtful; see the notes after them.", "structure": {"cell": {"a": 10.093, "c": 22.926}, "sites": [["Ba", "6c", 0, 0, 0.2467], ["Ba", "18h", 0.1656, 0.8344, 0.5797], ["Bi", "9d", 0.5, 0, 0.5], ["Sb", "3b", 0, 0, 0.5], ["Br", "3a", 0, 0, 0], ["Br", "9e", 0.5, 0, 0]], "relaxed_in": "r²SCAN+rVV10", "before_relaxation": {"source": "a calculated one from the Alexandria database", "space_group": "R-3m", "cell": {"a": 10.147, "c": 23.98}, "sites": [["Ba", "6c", 0, 0, 0.245], ["Ba", "18h", 0.1651, 0.8349, 0.5776], ["Bi", "9d", 0.5, 0, 0.5], ["Sb", "3b", 0, 0, 0.5], ["Br", "3a", 0, 0, 0], ["Br", "9e", 0.5, 0, 0]]}}, "values": {"formation_energy_eV_per_atom": -1.725, "energy_above_hull_meV_per_atom": 45, "cohesive_energy_eV_per_atom": 3.86, "band_gap_eV": 1.0, "density_g_per_cm3": 5.34, "volume_Å3_per_atom": 42.13, "magnetic_order": "none", "formation_energy_with_spin_orbit_eV_per_atom": -1.719, "band_gap_with_spin_orbit_eV": 0.59, "dimensions_of_bonding": 3, "is_polar": false, "nearest_neighbours_Å": {"Ba–Sb": 3.42, "Ba–Bi": 3.44, "Ba–Br": 3.52}, "neighbours": {"Ba1": "3 Bi at 3.44 Å and 3 Br at 3.53 Å", "Ba2": "1 Sb at 3.42 Å, 2 Bi at 3.45 Å and 3 Br (2 at 3.52 and 1 at 3.55 Å)", "Bi": "6 Ba (2 at 3.44 and 4 at 3.45 Å) [octahedron, angles 85 to 95°]", "Sb": "6 Ba at 3.42 Å [octahedron, angles 86 to 94°]", "Br1": "6 Ba at 3.55 Å [BrBa₆ octahedron]", "Br2": "6 Ba (4 at 3.52 and 2 at 3.53 Å) [BrBa₆ octahedron]"}, "lowest_mixture_of_other_formulas": [{"formula": "Ba5Bi3Br", "space_group": "P6_3/mcm", "share_of_atoms": 0.562, "formation_energy_eV_per_atom": -1.485, "structure_is_from": "our own calculations"}, {"formula": "BaBr2", "space_group": "Pnma", "share_of_atoms": 0.25, "formation_energy_eV_per_atom": -2.556, "structure_is_from": "the Materials Project"}, {"formula": "Ba5Sb3Br", "space_group": "P6_3/mcm", "share_of_atoms": 0.188, "formation_energy_eV_per_atom": -1.577, "structure_is_by_analogy": true}], "energy_above_that_mixture_meV_per_atom": 45}, "notes_on_the_results": {"notes": ["Through its 3 Br, each Ba shares edges with 3 Ba, and corners with 9 Ba (Ba–Br–Ba 91 to 180°). That count leaves out Bi and Sb.", "The formation energy is relative to bcc Ba, rhombohedral Bi, rhombohedral Sb and solid Br₂.", "No moments survive from a start with parallel spins.", "Whether the band gap is direct is left open, since the calculated cell is nearly 4 copies of a smaller one, whose bands it folds together."], "on_the_method": {"known_error": "On compounds with a large volume per atom in our tests, it missed measured formation enthalpies by 0.06 eV per atom and volumes by 1.7% on average. Its competing phases and elements may have used any of our builds. Put on one zero, their energies agreed within 0.13 meV per atom in nine of ten, but about one magnetic run in fifty ended in another state."}}, "run_times": {"relaxation_and_ground_state": ["The learned potential PET-MAD, first guess at the structure, which DFT may not use (16 atoms): 8 s on 4 vCPUs (AMD EPYC).", "r²SCAN+rVV10 single point, 2 runs (16 atoms): 24 s (16 k-points, spin-polarised) and 26 s (3×3×3 k-mesh) on 4 vCPUs (Intel Xeon).", "r²SCAN+rVV10 relaxation, 3 runs (16 atoms): from 12 s (16 k-points, 7 steps) to 22 s (4×4×4 k-mesh, 2 steps) on 16 vCPUs (Intel Xeon), summing to 50 s.", "r²SCAN+rVV10 single point with band energies, 2 runs (16 atoms, 50 k-points): 10 s (bands at 49 k-points) and 20 s (bands at 15 k-points) on 16 vCPUs.", "r²SCAN+rVV10+SOC single point with band energies, 2 runs (16 atoms, 3×3×3 k-mesh): 23 s (bands at 6 k-points) and 23 s (with a search for the band edges over many further k-points) on 16 vCPUs (Intel Xeon).", "Together these used 37 vCPU-minutes."]}}